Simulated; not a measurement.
{"formula": "Li2SiO3", "space_group": "Cmc2_1", "property": "the gap in a hybrid made for molecules, with unscreened exchange at long range", "method": {"name": "a long-range corrected hybrid, starting from the crystal as relaxed in r²SCAN", "program": "dft", "settings": {"hybrid": "LC-wPBE"}, "run_in": "LC-ωPBE", "as_run": ["The DFT code calculated the crystal as relaxed in r²SCAN, with no atom moved, in LC-ωPBE, which has no exact exchange at short range and 100% at long range, on PBE."], "in_general": "CAM-B3LYP (Yanai et al., 2004) and LC-ωPBE (Vydrov and Scuseria, 2006) lack a crystal's screening. Spin–orbit coupling and zero-point motion are left out. Allowing for those, in our tests CAM-B3LYP's gaps were 1 to 3 eV too wide in semiconductors and main-group oxides, and LC-ωPBE's 4 to 5, reaching 5 and 7 with partly filled d shells. CAM-B3LYP was within about 1 eV in alkali halides and alkaline-earth fluorides. The DFT code gives the levels and the moments. Our own scripts find the band edges, taking levels between the k-mesh's points from a like hybrid of shorter range."}, "notes": ["The DFT code calculated the crystal as relaxed in r²SCAN, with no atom moved, in LC-ωPBE, which has no exact exchange at short range and 100% at long range, on PBE."], "structure": {"cell": {"a": 9.354, "b": 5.364, "c": 4.665}, "sites": [["Li", "8b", 0.1741, 0.1562, 0], ["Si", "4a", 0, 0.3282, 0.4959], ["O", "4a", 0, 0.3844, 0.8503], ["O", "8b", 0.1452, 0.1902, 0.4127]], "relaxed_in": "r²SCAN", "starting_structure": "a measured one from the Crystallography Open Database"}, "values": {"band_gap_by_LC-ωPBE_in_eV": 12.84}, "notes_on_the_results": {"notes": ["Band gap (LC-ωPBE): 12.84 eV, indirect, from the zone-boundary point k = (0, 0, 0.5) to Γ. The least direct gap is 13.22 eV, at Γ. r²SCAN's own gap is 6.07 eV, and its least direct gap is 6.37 eV. Here k is in the reciprocal axes of the conventional cell."]}, "run_times": {"this_calculation": ["LC-ωPBE single point (12 atoms, 48 k-points): 21 s on 16 vCPUs (Intel Xeon).", "The DFT code, double-range-separated hybrid single point with band energies (12 atoms, 48 k-points, bands at 4 k-points): 26 s on 16 vCPUs (AMD EPYC).", "Together these used 13 vCPU-minutes."]}}